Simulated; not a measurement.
{"formula": "La3Ru2Au", "space_group": "P4/mmm", "property": "optical response and colour of a metal", "method": {"name": "r²SCAN", "program": "dft", "known_error": "In our tests on 21 metals, its reflectance near 633 nm missed the measured one by 4 percentage points in the median, but by 19 to 28 in copper, TiN and AuAl₂, and in an earlier test by 38 in VN."}, "notes": ["The spectrum is that of independent particles, without local fields or spin–orbit coupling. The free electrons' damping isn't calculated, but taken as 0.1 eV. The transitions between bands are smeared by 0.1 eV, and their lifetimes, which would smooth peaks and dips, are left out.", "A reflectance is a flat surface's at normal incidence, and the colour is that of its mirror reflection in daylight. They and ε are means over polarisations. The film is free-standing and has that mean ε, and the sunlight is AM1.5G. The sphere is far smaller than the wavelength, and a value for a range is a mean over photon energy.", "r²SCAN misplaces the f levels of La, so the transitions from or to them are unreliable.", "The lowest plasmon is taken as the first energy at which ε₁ rises through zero with an ε₂ under 2, or under 5 if that zero is sharp. The strongest peak of energy loss can lie far higher. Over 8 eV ε₁ often grazes zero, so the plasmon can be many eV wide, and another zero could have counted. Its energy hasn't been tested against measurement."], "structure": {"cell": {"a": 3.537, "c": 11.421}, "sites": [["La", "1a", 0, 0, 0], ["La", "2g", 0, 0, 0.3137], ["Ru", "2h", 0.5, 0.5, 0.1649], ["Au", "1d", 0.5, 0.5, 0.5]], "relaxed_in": "r²SCAN", "starting_structure": "a calculated one from the Alexandria database"}, "values": {"unscreened_plasma_energy_of_free_electrons_eV": 3.68, "polarisation_of_plasmon_and_onset": "none, as they are those of the mean ε", "lowest_plasmon_eV": 11.26, "interband_onset_eV": null, "reflectance_percent": {"450 nm": 56, "550 nm": 55, "633 nm": 54, "650 nm": 55}, "permittivity_at_633_nm": {"ε1": 2.3, "ε2": 23}, "interband_ε2": {"0.5 eV": 61, "0.75 eV": 45, "1 eV": 37, "1.25 eV": 32, "1.5 eV": 27, "2 eV": 23, "3 eV": 15, "5 eV": 7.6}, "colour_CIELAB": {"L*": 79, "a*": -1, "b*": -1, "C*": 1}, "sunlight_absorbed_by_an_opaque_piece_percent": 41, "daylight_through_a_10_nm_film_percent": 19, "width_of_hyperbolic_range_eV": 0.0, "absorption_of_a_small_sphere_in_water_um2_per_um3": {"400 to 700 nm": 13, "700 to 1350 nm": 4.9}, "mean_interband_ε2_from_800_to_2500_nm": 39}, "ground_state": {"method": "r²SCAN", "program": "dft", "energy_above_hull_meV_per_atom": 80, "magnetic_order": "none"}, "notes_on_the_results": {"notes": ["The free electrons' plasma energy is 3.68 eV (3.7 across c and 3.6 along c). The mean ε₁ first rises through zero at 1.59 eV, but with an ε₂ of 25 that is too damped to count as a plasmon. The lowest zero that is sharp, or has little loss, is the plasmon at 11.26 eV.", "The mean ε₂ of the transitions between bands is already over 1 at 0.3 eV, the lowest energy that is looked at, so no onset is given. A clear window, in which it stays under 1 just above the plasmon, is looked for only where the plasmon lies under 5 eV.", "At 633 nm, by axis, ε is 4.2 + 23i across c and −1.3 + 22i along c. Depending on the polarisation, it reflects 53% across c and 56% along c, a contrast of 3 points.", "The absorption of a small sphere of it in water has no strong, clear peak between 0.5 and 5 eV, but rises to 71 μm² per μm³ by 5 eV. The sphere's plasmon needs ε₁ near −3.5 and a small ε₂.", "From 0.59 eV to 1.38 eV, ε₁ is negative for one polarisation and positive for another, and that is the widest of several such stretches. But to count as hyperbolic it has to be larger in size than ε₂ in both, and no such range is 0.05 eV wide. Within that stretch it comes nearest at 0.92 eV, where ε is −16 + 41i across c and 22 + 46i along c."]}, "run_times": {"this_property": ["r²SCAN single point with independent-particle optics (6 atoms, 432 k-points, 130 bands, k·p interpolation between the k-points): 82 s on 4 vCPUs (AMD EPYC)."]}}